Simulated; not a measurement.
{"what": "The passage of one Sr atom through monolayer 1H-MoSe₂ with a vacancy of one Mo and all its six Se neighbours.", "series": ["Metals through monolayer 1H-MoSe₂ with a vacancy of one Mo and all its six Se neighbours (the metal changes)", "Sr through openings in monolayer 1H-MoSe₂ (the opening changes)"], "method": "Plane-wave PAW DFT in our DFT code, with a smooth cutoff about 450 eV, Gaussian smearing of 0.01 eV, a dipole correction and a search for lower electronic states at each minimum and top. Structures, and every value that names no other method, are from r²SCAN+rVV10 on Γ alone, at its own lattice constant. The values of HSE06+rVV10, rev-vdW-DF2, RPBE are single points at those structures, and not their own minima or saddles. HSE06's rVV10 has our DFT code's own fitted damping. RPBE has no dispersion. Each value under energies includes the change that r²SCAN+rVV10 gave on a Γ-centred 3×3 k-mesh. The periodic cell is neutral, with one guest, and the sheet free-standing, with no substrate, metal film or field. Energies are static, with no zero-point or thermal terms, and with collinear spin and no spin–orbit coupling.", "search": "The learned potential PET-MAD-S 1.6 proposed the structures: it dropped the atom on up to ten spots of each face (or of one, where they're alike) and put it at 16 random places in the sheet, all within 3.9 Å of the defect's middle, and relaxed 5 ways through, of which 1 had its minima relaxed in DFT. The minima and tops given here were then relaxed in r²SCAN+rVV10, with every atom free and the cell fixed, the tops by a climbing elastic band. The atom was also dropped into the widest channel in r²SCAN+rVV10 itself. The path is the lowest over all those hops, which may be joined through copies by symmetry. Hops that looked far lower than the highest weren't climbed. No path was tried on which the atom stays behind in place of one of the sheet's, so a lower route may exist.", "lab_check": "The barriers are unchecked, as we found no measured one for a metal's passage through a known opening. Against related measurements, mostly on supported sheets or bulk crystals, r²SCAN+rVV10 missed two of our marks. Taking a top under the free atom's energy plus 0.3 eV as passable, it gave 4 of 5 reported outcomes (3 of them inferred with DFT's help), but not the only one that was blocked, Au at bilayer silica. For K on graphene it gave a binding 46% (0.46 eV) stronger, and a height just over 7% lower, than those on graphite, against marks of 25% and 7%. It met our marks on 6 bond lengths in graphene's holes (1.2% off on average; 4 are EXAFS fits of N-doped carbon powders) and on adatoms' sites and magnetism (5 of 6 right, but not Co's site).", "known_errors": "The search can miss a lower path or minimum. A second one, with other random starts and twice the effort, moved 5 of 58 random cases' barriers by over 0.1 eV: one down by 0.4 eV (53%), and four up by 8 to 14%. Another learned potential led DFT to a barrier over 0.1 eV lower in 2 of 27 (by 4 to 5%), and to such a deeper minimum in 1 of 28 (by 7% of its binding). Cells about twice as large moved 10 barriers by 0.05 eV on average (1.5% of their mean, but 45% of the smallest), and their binding energies by up to 7%, though the cases that depend most on the k-mesh weren't among them. In 4 cases VASP, on the same structures, differed by up to 0.02 eV in the barrier (at most 8%) and up to 0.13 eV in the binding energy (29% of that one).", "definitions": "A minimum counts if the guest has pulled none of the sheet's atoms from its place and lies within 4.7 Å of the defect's axis, or else only where no other was found. A landing is the lowest such one that an atom dropped from that side relaxed into, which can lie within the sheet, or at which the proposed paths stopped at over 2.2 Å from the middle on that side, if the way from there has the same top. A barrier is the path's top over that landing, so it leaves out the energy to get away again afterwards. The binding energy is the free atom's and the empty sheet's, less that of the deepest minimum that counts, which needn't lie on the path. A height is over the sheet's middle plane, as that lies about the atom. The solid metal is fcc Sr.", "empty_sheet": {"cell": "Mo26Se48", "unstrained_lattice_constant_A": 3.304, "faces_are_alike": true, "widest_straight_channel_radius_to_the_nuclei_A": 3.23, "cell_moment_muB": {"r²SCAN+rVV10": 4.0, "HSE06+rVV10": 4.0, "rev-vdW-DF2": 0.01, "RPBE": 4.0}, "highest_filled_and_lowest_empty_level_from_the_upper_vacuum_eV": {"r²SCAN+rVV10": [-5.34, -5.01], "HSE06+rVV10": [-5.64, -4.82]}, "about": "This is the lowest form that was found from starts near the plain cut. One whose atoms have hopped to other sites could be lower.", "largest_move_as_the_opening_relaxed_A": 0.41}, "free_atom_moment_muB": {"r²SCAN+rVV10": 0.0, "HSE06+rVV10": 0.0, "rev-vdW-DF2": 0.0, "RPBE": 0.0}, "outcome": "In r²SCAN+rVV10 the opening holds the atom 4.2 eV more tightly than the perfect sheet does, so getting away costs more than passing.", "energies": {"barrier_from_above_eV": {"r²SCAN+rVV10": 0.54, "HSE06+rVV10": 0.32, "rev-vdW-DF2": 0.43, "RPBE": 0.51}, "binding_energy_eV": {"r²SCAN+rVV10": 5.62, "HSE06+rVV10": 5.31, "rev-vdW-DF2": 5.15, "RPBE": 4.67}, "top_over_the_free_atom_eV": {"r²SCAN+rVV10": -5.08, "HSE06+rVV10": -4.99, "rev-vdW-DF2": -4.73, "RPBE": -4.16}, "deepest_minimum_over_the_solid_metal_eV": {"r²SCAN+rVV10": -3.64}, "top_over_the_solid_metal_eV": {"r²SCAN+rVV10": -3.1}, "deepest_minimum_over_an_adatom_on_the_perfect_sheet_eV": {"r²SCAN+rVV10": -4.16, "HSE06+rVV10": -4.0, "rev-vdW-DF2": -4.16, "RPBE": -4.26}, "top_over_an_adatom_on_the_perfect_sheet_eV": {"r²SCAN+rVV10": -3.62, "HSE06+rVV10": -3.69, "rev-vdW-DF2": -3.73, "RPBE": -3.75}}, "agreement": {"barrier_from_above": "The 4 functionals span 0.22 eV (41% of r²SCAN+rVV10's value), and agree on the sign.", "binding_energy": "The 4 functionals span 0.95 eV (17% of r²SCAN+rVV10's value), and agree on the sign.", "top_over_the_free_atom": "The 4 functionals span 0.92 eV (18% of r²SCAN+rVV10's value), and agree on the sign."}, "rates": {"about": "log₁₀ of the passages a second of an atom at the upper landing, by Arrhenius's law with an assumed, and not calculated, attempt frequency of 10¹³ per second. It leaves out getting away on the far side, and the atom's leaving by easier ways.", "at_100_C": {"r²SCAN+rVV10": 5.7, "HSE06+rVV10": 8.7, "rev-vdW-DF2": 7.2, "RPBE": 6.1, "spread_in_decades": 3.0}, "at_400_C": {"r²SCAN+rVV10": 9.0, "HSE06+rVV10": 10.6, "rev-vdW-DF2": 9.8, "RPBE": 9.2, "spread_in_decades": 1.6}}, "landing_from_above": {"height_A": 1.85, "nearest_neighbours_A": {"Se": [3.19, 3.2, 3.21], "Mo": [3.71, 3.71, 3.73, 3.73, 3.73, 3.73]}, "guest_hirshfeld_moment_muB": 0.0, "guest_bader_charge_e": 1.5, "largest_move_of_a_sheet_atom_A": 0.26, "cell_moment_muB": {"r²SCAN+rVV10": 0.0, "HSE06+rVV10": 0.0, "rev-vdW-DF2": 0.0, "RPBE": 0.0}, "highest_filled_and_lowest_empty_level_from_the_upper_vacuum_eV": {"r²SCAN+rVV10": [-5.1, -4.84], "HSE06+rVV10": [-5.38, -4.8]}}, "top_of_the_path": {"height_A": -0.0, "nearest_neighbours_A": {"Mo": [3.31, 3.31, 3.35, 3.35, 3.4, 3.4]}, "guest_hirshfeld_moment_muB": 0.0, "guest_bader_charge_e": 1.41, "largest_move_of_a_sheet_atom_A": 0.3, "cell_moment_muB": {"r²SCAN+rVV10": 0.0, "HSE06+rVV10": 0.0, "rev-vdW-DF2": 0.0, "RPBE": 0.0}, "highest_filled_and_lowest_empty_level_from_the_upper_vacuum_eV": {"r²SCAN+rVV10": [-5.54, -5.28], "HSE06+rVV10": [-5.84, -5.21]}, "energy_of_bending_the_sheet_alone_eV": 0.79}, "path": {"about": "From above to below, in r²SCAN+rVV10, without the finer mesh. Energies count from the landing from above, and the images' include the smearing's entropy.", "steps": [{"minimum_eV": 0.0, "height_A": 1.85, "nearest_neighbours_A": {"Se": [3.19, 3.2, 3.21], "Mo": [3.71, 3.71, 3.73, 3.73, 3.73, 3.73]}}, {"hop": "climbed", "top_eV": 0.5, "images_height_A": [1.85, 1.28, 0.7, -0.0, -0.62, -1.22, -1.78], "images_eV": [0.0, 0.19, 0.46, 0.5, 0.45, 0.2, 0.0], "images_cell_moment_muB": [0.0, 2.0, 0.0, 0.0, 2.0, 2.0, 2.0]}, {"minimum_eV": 0.0, "height_A": -1.85, "nearest_neighbours_A": {"Se": [3.19, 3.2, 3.21], "Mo": [3.71, 3.71, 3.73, 3.73, 3.73, 3.73]}}], "crosses_this_far_from_the_axis_A": 0.0}, "structures": {"about": "Cartesian positions in Å, from r²SCAN+rVV10, of the guest and of 24 of the sheet's atoms about its way.", "cell": [[14.866, 8.583, 0.0], [-14.866, 8.583, 0.0], [0.0, 0.0, 17.0]], "empty": ["Mo 3.23 -0.29 0.00", "Se 4.89 -0.98 1.68", "Se 4.89 -0.98 -1.68", "Se -2.96 1.71 1.56", "Se -2.96 1.71 -1.56", "Mo -1.33 2.95 0.00", "Se -1.60 4.72 1.68", "Se -1.60 4.72 -1.68", "Mo 1.36 2.97 0.00", "Se 2.98 1.72 1.58", "Se 2.98 1.72 -1.58", "Se 1.60 4.74 1.69", "Se 1.60 4.74 -1.69", "Mo -1.89 -2.66 0.00", "Se 0.00 -3.44 1.58", "Se 0.00 -3.44 -1.58", "Mo 1.86 -2.65 0.00", "Se 3.29 -3.75 1.69", "Se 3.29 -3.75 -1.68", "Se -3.30 -3.76 1.69", "Se -3.30 -3.76 -1.69", "Se -4.89 -0.98 1.68", "Se -4.89 -0.98 -1.68", "Mo -3.22 -0.32 0.00"], "landing_from_above": ["Sr 0.00 0.00 1.85", "Mo 3.21 -0.39 -0.02", "Se 4.89 -1.02 1.67", "Se 4.91 -1.02 -1.72", "Se -2.77 1.60 1.63", "Se -2.93 1.69 -1.58", "Mo -1.28 2.97 -0.02", "Se -1.57 4.74 1.67", "Se -1.57 4.76 -1.71", "Mo 1.26 2.98 -0.02", "Se 2.75 1.59 1.61", "Se 2.92 1.69 -1.58", "Se 1.57 4.75 1.67", "Se 1.57 4.76 -1.72", "Mo -1.92 -2.58 -0.01", "Se 0.00 -3.20 1.63", "Se 0.00 -3.38 -1.58", "Mo 1.93 -2.59 -0.02", "Se 3.32 -3.73 1.67", "Se 3.34 -3.74 -1.71", "Se -3.32 -3.73 1.67", "Se -3.33 -3.73 -1.71", "Se -4.89 -1.01 1.67", "Se -4.90 -1.02 -1.71", "Mo -3.19 -0.38 -0.01"], "top_of_the_path": ["Sr 0.00 0.05 0.00", "Mo 3.30 -0.52 0.00", "Se 4.97 -1.08 1.72", "Se 4.97 -1.08 -1.72", "Se -2.72 1.57 1.57", "Se -2.72 1.57 -1.57", "Mo -1.21 3.13 0.00", "Se -1.55 4.86 1.72", "Se -1.55 4.86 -1.72", "Mo 1.21 3.13 0.00", "Se 2.72 1.57 1.57", "Se 2.72 1.57 -1.57", "Se 1.55 4.86 1.72", "Se 1.55 4.86 -1.72", "Mo -2.07 -2.65 0.00", "Se 0.00 -3.20 1.58", "Se 0.00 -3.20 -1.58", "Mo 2.07 -2.65 0.00", "Se 3.43 -3.76 1.72", "Se 3.43 -3.76 -1.72", "Se -3.43 -3.76 1.72", "Se -3.43 -3.76 -1.72", "Se -4.97 -1.08 1.72", "Se -4.97 -1.08 -1.72", "Mo -3.30 -0.52 0.00"]}, "run_times": ["relaxation with r²SCAN+rVV10 in our DFT code (3 atoms): 7 s on 8 vCPUs (AMD EPYC).", "starting structures, relaxed by the learned potential PET-MAD-S 1.6 (74 atoms): 54 s on 4 vCPUs (AMD EPYC).", "r²SCAN+rVV10 relaxations in our DFT code, with searches for lower electronic states, 21 runs (74 to 75 atoms): 738 to 2,162 s each on 16 vCPUs (AMD EPYC, Intel Xeon).", "a search for resting places and paths, by the learned potential PET-MAD-S 1.6 (75 atoms): 488 s on 8 vCPUs (AMD EPYC).", "r²SCAN+rVV10 climbing elastic band in our DFT code, with a search for lower electronic states at its top (75 atoms): 5,892 s on 16 vCPUs (Intel Xeon).", "single points in our DFT code, with searches for lower electronic states, by r²SCAN+rVV10, rev-vdW-DF2, RPBE, 4 runs (1 to 75 atoms): 79 to 4,941 s each on 16 vCPUs (AMD EPYC, AMD EPYC 9755, Intel Xeon).", "HSE06+rVV10 single point in our DFT code, started from r²SCAN+rVV10's, with searches for lower electronic states, 3 runs (74 to 75 atoms): 111 to 257 s each on one H100.", "single points in our DFT code, with searches for lower electronic states, by r²SCAN+rVV10 (74 atoms): 957 s on 16 vCPUs (Intel Xeon).", "HSE06+rVV10 single point in our DFT code, started from r²SCAN+rVV10's, with searches for lower electronic states (1 atoms): 13 s on one H200.", "r²SCAN+rVV10 relaxation of the solid metal in our DFT code (1 atoms): 110 s on 8 vCPUs (AMD EPYC)."]}